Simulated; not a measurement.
{"formula": "CuBSe2", "space_group": "I-42d", "property": "band gap", "method": {"name": "HSE06, without phonons or spin–orbit coupling, but for the values that name the coupling", "program": "dft", "known_error": "In our tests on 80 compounds of Cu or Ag, HSE06 missed the measured gap by 0.35 eV on average, and was usually too narrow."}, "structure": {"cell": {"a": 5.287, "c": 9.67}, "sites": [["Cu", "4a", 0, 0, 0], ["B", "4b", 0, 0, 0.5], ["Se", "8d", 0.2964, 0.25, 0.125]], "relaxed_in": "r²SCAN", "starting_structure": "a calculated one from the Materials Project"}, "values": {"band_gap_eV": 2.39, "gap_type": "direct", "valence_top_at": "Γ", "conduction_bottom_at": "Γ", "least_direct_gap_eV": 2.39, "band_gap_with_spin_orbit_eV": 2.36}, "ground_state": {"method": "r²SCAN", "program": "dft", "energy_above_hull_meV_per_atom": 42, "band_gap_eV": 1.71, "magnetic_order": "none"}, "notes_on_the_results": {"notes": ["The gap with spin–orbit coupling is HSE06's, less the 0.03 eV that the coupling takes from the gap in r²SCAN on this structure."]}, "run_times": {"this_property": ["HSE06 single point with band energies (8 atoms, 75 k-points, bands at 2 k-points): 39 s on 16 vCPUs (AMD EPYC).", "r²SCAN+SOC single point with band energies (8 atoms, 75 k-points, with a search for the band edges): 28 s on 16 vCPUs (AMD EPYC).", "Together these used 18 vCPU-minutes.", "Of these, the runs added for a study of the band edges with spin–orbit coupling used 7.5 vCPU-minutes."]}}